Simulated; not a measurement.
{"formula": "Zr3Fe4As4", "space_group": "Pm", "property": "orbital make-up of the electronic states", "method": {"name": "r²SCAN, with Löwdin's projections of the states", "program": "our DFT code", "known_error": "In our tests on 61 crystals, our DFT code and VASP agreed within 0.05 eV on a centre and 1 point on a share nine times in ten, but another choice of orbitals often changes a share by 10 to 60% of itself, and typically moves a centre by 0.1 eV, or by 0.3 for an early metal's d and 0.7 for a metal's p."}, "notes": ["Our DFT code projects the states on free atoms' orbitals, made orthogonal by Löwdin's method, and our own script averages over energy, so counts and shares are approximate.", "A shell's centre is the mean energy of the middle 80% of its filled states, over all its element's atoms, and its marks are the means around their 10% and 90% points. Its count includes its share of the bonds, so a formally empty shell has one too.", "Energies are from the Fermi level, and states are counted down to −12 eV, or −17 for Zr 4d, As 4s and As 4p. A shell may have gaps between its marks, so its centre is a mean and needn't be a level. Weight in a distant band can pull a mark far out, and the centre too.", "Densities of states are of both spins, and are converged to about 5%, except beside narrow peaks and in dips. Those at the Fermi level are averaged over about 0.1 eV, so beside a steep edge they take in its tail.", "The rest of the states lies in shells that aren't named, such as most elements' outer s, or in no orbital, as between the atoms. Most metals' empty p shells aren't projected on, so their neighbours' counts and shares take in part of that weight.", "The remaining notes are on the crystal's structure and ground state.", "r²SCAN puts the magnetic metals Cr, Fe and Co too low in energy beside many of their compounds, so one that has been made can seem unstable, most of all where that element is among its competing phases.", "r²SCAN can give a metal moments that are too large, or that the real one lacks, and can choose the wrong order."], "values": {"filled_shells": {"Zr 4d": {"electrons_per_atom": 3.2, "centre_eV": -2.8, "lower_mark_eV": -7.5, "upper_mark_eV": -0.6}, "Fe 3d": {"electrons_per_atom": 6.7, "centre_eV": -2.78, "lower_mark_eV": -4.8, "upper_mark_eV": -0.9}, "As 4s": {"electrons_per_atom": 1.6, "centre_eV": -12.09, "lower_mark_eV": -12.8, "upper_mark_eV": -8.8}, "As 4p": {"electrons_per_atom": 3.8, "centre_eV": -4.21, "lower_mark_eV": -6.2, "upper_mark_eV": -1.7}}, "states_at_the_fermi_level_per_eV_per_atom": 0.29, "mean_states_per_eV_per_atom_in_ranges_from_the_fermi_level": {"−1.5 to 0 eV": 0.6, "−0.3 to 0 eV": 0.38, "0 to 0.3 eV": 0.47, "0 to 1.5 eV": 0.73}, "shares_at_the_fermi_level_percent": {"Fe 3d": 49, "Zr 4d": 35, "As 4p": 9, "As 4s": 1, "the rest": 6}, "states_at_the_fermi_level_per_eV_per_atom_of_its_element": {"Zr 4d": 0.36, "Fe 3d": 0.39, "As 4s": 0.007, "As 4p": 0.073}}, "structure": {"cell": {"a": 6.549, "b": 3.722, "c": 7.633, "beta": 89.94}, "sites": [["Zr", "1a", 0, 0, 0], ["Zr", "1a", 0.4917, 0, 0.8404], ["Zr", "1b", 0.5833, 0.5, 0.4938], ["Fe", "1a", 0.4387, 0, 0.2258], ["Fe", "1a", 0.9173, 0, 0.6165], ["Fe", "1b", 0.1756, 0.5, 0.717], ["Fe", "1b", 0.6698, 0.5, 0.1235], ["As", "1a", 0.2749, 0, 0.5184], ["As", "1a", 0.8136, 0, 0.3076], ["As", "1b", 0.2941, 0.5, 0.0512], ["As", "1b", 0.7977, 0.5, 0.8076]], "relaxed_in": "r²SCAN", "starting_structure": "a calculated one from the Open Quantum Materials Database"}, "ground_state": {"method": "r²SCAN", "program": "our DFT code", "energy_above_hull_meV_per_atom": 104, "magnetic_order": "antiferromagnetic"}, "notes_on_the_results": {"notes": ["Within 1.5 eV of the Fermi level the density of states, per eV and atom and averaged over about 0.1 eV, is highest (1.05) at +1.20 eV. Within 1.5 eV of the Fermi level it is lowest (0.29) at the Fermi level."]}, "run_times": {"this_property": ["Our DFT code, r²SCAN single point with density of states (22 atoms, 180 k-points, 900-point k-mesh for the density of states, spin-polarised): 18 min on 16 vCPUs (AMD EPYC)."]}}